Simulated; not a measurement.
{"formula": "NaFeF6", "space_group": "P4_2nm", "property": "electric field gradients and quadrupole couplings", "method": {"name": "r²SCAN+U (U = 2.5 eV on Fe)", "program": "dft", "known_error": "In our tests on 74 crystals, none a known magnet or with a U, 83 quadrupole couplings lay typically 10% from the measured ones, but small ones can be far off, and in four salts with nearly degenerate d orbitals Fe's Mössbauer splittings were mostly 1.6 to 3 times too large."}, "notes": ["The gradients are for atoms at rest. Vzz is the tensor's principal value of largest size. A coupling is the size of eQVzz/h, for the isotope's tabulated quadrupole moment Q (Stone, IAEA, INDC(NDS)-0833, 2021). A site's number counts its element's sites in the structure's order.", "The gradients are those of the magnetic state, whose order, uneven filling of the orbitals or slight distortion can give a site a gradient or an asymmetry that the structure's symmetry forbids. Where it makes a site's atoms differ, the largest is given. An NQR line leaves out the hyperfine field of that order, which would split it.", "The remaining notes are on the crystal's structure and ground state.", "In our tests on five chlorides and bromides, the gap in r²SCAN with a U was up to 1.5 eV too narrow. We have tested no fluoride, whose gap may be several eV too narrow.", "r²SCAN+U can choose the wrong magnetic order, or give one to a crystal that really has none."], "caution": "The crystal's structure or ground state is in some doubt; see the notes after the results.", "values": {"sites": {"Na": {"Vzz_1e21_V_per_m2": -0.187, "asymmetry": 0.01, "Vzz_axis": "at right angles to c", "isotope": "23Na", "quadrupole_coupling_size_MHz": 0.47, "highest_NQR_line_MHz": 0.235}, "Fe": {"Vzz_1e21_V_per_m2": 0.02, "asymmetry": 0.41}, "F1": {"Vzz_1e21_V_per_m2": 20.0, "asymmetry": 0.08}, "F2": {"Vzz_1e21_V_per_m2": 19.4, "asymmetry": 0.03}, "F3": {"Vzz_1e21_V_per_m2": 19.8, "asymmetry": 0.03}}}, "structure": {"cell": {"a": 5.028, "c": 9.12}, "sites": [["Na", "2a", 0, 0, 0], ["Fe", "2a", 0, 0, 0.3563], ["F", "4c", 0.1725, 0.1725, 0.2185], ["F", "4c", 0.1751, 0.1751, 0.492], ["F", "4c", 0.2536, 0.2536, 0.8548]], "relaxed_in": "r²SCAN+U (U = 2.5 eV on Fe)", "starting_structure": "a calculated one, made by putting other elements into a structure from the Materials Project or the Crystallography Open Database and relaxing it with the learned potential PET-OMat"}, "ground_state": {"method": "r²SCAN+U", "program": "dft", "energy_above_hull_meV_per_atom": 13, "magnetic_order": "ferromagnetic", "kind_of_order_is_decided_in_this_method": false}, "notes_on_the_results": {"notes": ["Among the atoms of Na, Vzz lies along 2 different directions.", "The remaining notes are on the crystal's structure and ground state.", "The crystal lies 13 meV per atom above another structure of this formula, one from OQMD in space group R-3.", "The magnetic order is undecided, since the lowest states are too close to rank with confidence.", "The gap depends on the order: in r²SCAN+U and on the same k-points, another state, with opposed spins and no net moment, has a gap that is 0.10 eV wider."]}, "run_times": {"this_property": ["r²SCAN+U single point with electric field gradients (16 atoms, 200 k-points, spin-polarised): 2.4 min on 4 vCPUs (AMD EPYC)."]}}